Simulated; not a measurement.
{"formula": "In2Ti2O7", "space_group": "C2/m", "property": "vacancy", "of": {"defect": "O vacancy", "site": ["O", "8j", 0.2322, 0.1699, 0.2062], "charge": 0}, "method": {"name": "r²SCAN supercell, relaxed in a fixed cell", "program": "dft", "known_error": "In 25 pure metals the vacancy's energy was 0.3 eV from the measured one on average and up to 1.1 eV off, and O's in twelve oxides 0.8 eV and up to 1.9; no alloy or metallic compound was checked, and of magnetic compounds only two oxides, whose O vacancies were 0.3 and 0.9 eV too high."}, "notes": ["It is in a supercell of 66 atoms that repeats every 10.4 Å.", "In the compound the chemical potential of O is at most its element's, and wherever it is lower, the vacancy costs less by as much.", "Only the neutral defect was calculated, though in a crystal with a gap a charged one may cost less.", "An element's sites are numbered in the order in which the structure lists them.", "The remaining notes are on the crystal's structure and ground state.", "In a wide-gap oxide of Ti, V, Nb, Ta, Mo or W, the gap in r²SCAN is typically 0 to 15% below the measured edge of absorption, by our tests."], "values": {"formation_energy_with_its_atom_put_in_its_element_eV": 4.73, "the_same_with_no_atom_moved_eV": 5.25, "element_as": "O₂ molecules", "change_of_net_moment_muB": 0.0}, "structure": {"cell": {"a": 6.493, "b": 9.064, "c": 5.208, "beta": 100.72}, "sites": [["In", "4g", 0, 0.3117, 0], ["Ti", "4i", 0.2501, 0, 0.3994], ["O", "2c", 0, 0, 0.5], ["O", "4i", 0.429, 0, 0.7271], ["O", "8j", 0.2322, 0.1699, 0.2062]], "relaxed_in": "r²SCAN", "starting_structure": "a calculated one, made by putting other elements into a structure from the Materials Project or the Crystallography Open Database and relaxing it with the learned potential PET-OMat"}, "ground_state": {"method": "r²SCAN", "program": "dft", "energy_above_hull_meV_per_atom": 33, "magnetic_order": "none"}, "notes_on_the_results": {"notes": ["Of the sites that DFT relaxed, the cheapest is O3.", "Relaxing moves the nearest atoms: 1 Ti by under 0.01 Å; 1 In by 0.57 Å inwards. The distances that shorten by 0.4 Å or more, to under 3.6 Å, are 1 In–Ti from 3.70 to 3.06 Å and 1 In–O from 3.84 to 3.14 Å.", "The crystal's gap in r²SCAN is 3.80 eV, and the vacancy leaves 2.0 electrons in it, about 1.5 eV above the valence band.", "A learned potential (PET-OMat) gave DFT its first guesses, and found no other low minimum by pushing the atoms around this vacancy. From the undistorted crystal, DFT reached the same energy. Also relaxed: O2, 0.57 eV higher (its largest move is O's 0.27 Å and its highest filled level lies about 1.9 eV above the valence band); O1 from the undistorted crystal, 1.31 eV higher (its largest move is Ti's 0.25 Å, its shortest new contact is Ti–Ti at 3.10 Å and its highest filled level lies about 2.5 eV above the valence band); O1 from its first guess, 2.41 eV higher (its largest move is O's 0.88 Å and its highest filled level lies about 3.7 eV above the valence band)."]}, "run_times": {"this_property": ["The learned potential PET-OMat, relaxations of a supercell with a vacancy (65 atoms, 3 defect positions): 48 s on 16 vCPUs (AMD EPYC).", "r²SCAN relaxation in a fixed cell, 5 runs (8 k-points): from 35 s (65 atoms, 7 steps) to 81 s (65 atoms, 9 steps) on 16 vCPUs (Intel Xeon), summing to 4.5 min.", "r²SCAN single point, 11 runs (65 atoms): from 28 s to 74 s (both of those: 8 k-points, spin-polarised) on 16 vCPUs, summing to 9.2 min.", "r²SCAN single point, 4 runs: from 4 s (11 atoms, 48 k-points) to 1.9 min (65 atoms, 8 k-points) on 4 vCPUs, summing to 2.8 min.", "r²SCAN single point, 3 runs (65 atoms, 8 k-points, spin-polarised): 19 to 41 s each on 16 vCPUs (AMD EPYC), summing to 81 s.", "r²SCAN single point (65 atoms, 8 k-points, spin-polarised): 4 s on one H100 GPU.", "r²SCAN relaxation in a fixed cell, 2 runs (65 atoms, 8 k-points): 4 s (7 steps) and 5 s (9 steps) on one H100 GPU.", "Together these used 4.4 vCPU-hours and 13 s of an H100.", "Its runs, timed or not, include those on the perfect crystal, but not any shared ones behind its element's energy."]}}